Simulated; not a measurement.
{"formula": "Mg(OH)2", "space_group": "P-3m1", "property": "the formation energy and the cohesive energy", "method": {"name": "the RPA on formation and cohesion, starting from the crystal as relaxed in r²SCAN+rVV10", "program": "VASP 6.6.1", "as_run": ["VASP calculated the energy by the RPA, with exact exchange, on r²SCAN's orbitals, for the structure that r²SCAN+rVV10 relaxed, and moved no atom."], "by_quantity": ["formation energy, cohesive energy: RPA"], "in_general": "Exact exchange plus correlation in the random-phase approximation (RPA), on r²SCAN's orbitals, for the relaxed crystal, its elements and most free atoms, without vibrations. It takes metals and magnets. In our tests it missed 41 measured formation enthalpies by 0.05 eV per atom on average, and r²SCAN by 0.07. Twelve light insulators' cohesive energies were 0.1 to 0.4 eV per atom below the measurements in Goldzak et al. (2022). VASP gives the exchange and correlation energies. In a second check, our DFT code repeats them for the crystal and most elements, but no free atom. Our own scripts combine and extrapolate runs with several cutoffs, k-meshes, boxes and frozen cores.", "caveats": ["In our tests the RPA bound most nonmagnetic oxides and fluorides too weakly, usually by under 0.1 eV per atom, and at worst by about 0.2.", "The error is judged from the changes with the k-mesh and from tests against a second program. The cohesive energy's error also has an allowance for the free atoms, which is largest, and partly a guess, for an open d shell. Both errors leave out the RPA's own error.", "The RPA's orbitals, r²SCAN's and not PBEsol's, were chosen here partly because they matched measured energies and volumes slightly better, in tests that may have included this crystal."]}, "notes": ["VASP calculated the energy by the RPA, with exact exchange, on r²SCAN's orbitals, for the structure that r²SCAN+rVV10 relaxed, and moved no atom."], "structure": {"cell": {"a": 3.134, "c": 4.612}, "sites": [["Mg", "1a", 0, 0, 0], ["O", "2d", "1/3", "2/3", 0.2249], ["H", "2d", "1/3", "2/3", 0.4333]], "relaxed_in": "r²SCAN+rVV10", "starting_structure": "a measured one from the Crystallography Open Database"}, "values": {"formation_energy_by_the_RPA_in_eV_per_atom": -1.9, "cohesive_energy_by_the_RPA_in_eV_per_atom": 4.08}, "notes_on_the_results": {"notes": ["Formation energy by the RPA: −1.90 ± 0.03 eV per atom, from hcp Mg (space group P6_3/mmc), O₂ molecules and H₂ molecules, whose energies were found beforehand. Solid Mg is as r²SCAN+rVV10 relaxed it.", "r²SCAN+rVV10 itself gives a formation energy of −1.908 eV per atom. In our tests the RPA bound most nonmagnetic oxides and fluorides too weakly, usually by under 0.1 eV per atom, and at worst by about 0.2.", "Cohesive energy by the RPA: 4.08 ± 0.05 eV per atom, from free atoms, without zero-point motion. For comparison, it gives 1.37 for hcp Mg, 2.46 for O₂ molecules and 2.32 for H₂ molecules, in eV per atom.", "r²SCAN+rVV10 itself gives a cohesive energy of 4.35 eV per atom. On the same structure as the RPA, exact exchange alone gives 2.9 eV per atom.", "The error is judged from the changes with the k-mesh and from tests against a second program. The cohesive energy's error also has an allowance for the free atoms, which is largest, and partly a guess, for an open d shell. Both errors leave out the RPA's own error. Between two forms of one formula the elements cancel, which usually leaves an error of 0.01 to 0.025 eV per atom. The calculations went as far as 80 k-points for Mg(OH)₂."], "on_the_method": {"uncertainty_of_the_calculation": {"formation energy": "0.03 eV per atom", "cohesive energy": "0.05 eV per atom"}}}, "run_times": {"this_calculation": ["Choice of k-meshes: 1 s on 4 vCPUs (AMD EPYC).", "VASP, r²SCAN ground state, 4 runs (5 atoms): from 6 s (18 k-points) to 20 s (12×12×12 k-mesh) on 16 vCPUs (AMD EPYC), summing to 44 s.", "VASP, RPA@r²SCAN total energy with its ground state (5 atoms, 48 k-points, 540 eV cutoff, all bands, 360 eV response cutoff): 3.7 min on 16 vCPUs (AMD EPYC).", "VASP, RPA@r²SCAN total energy at reduced cutoffs with its ground state, 2 runs (5 atoms, 400 eV cutoff, bands to 220 eV, 150 eV response cutoff): 38 s (48 k-points) and 66 s (80 k-points) on 16 vCPUs (AMD EPYC).", "Together these used 98 vCPU-minutes."]}}